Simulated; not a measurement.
{"formula": "Li2YbVF8", "space_group": "I-4", "property": "relaxed structure and formation energy", "method": {"name": "r²SCAN+U (U = 1 eV on V)", "program": "dft", "known_error": "On oxides and halides with a U in our tests, it missed measured formation enthalpies by 0.03 eV per atom and volumes by 1% on average."}, "notes": ["The values with spin–orbit coupling rest on a further run, with no atom moved and the spins started along c. All the others leave it out.", "The hull is built from a list of measured and predicted phases of these elements, in the same method. Most of those were relaxed by a learned potential and then loosely by DFT, which in a few left the potential's cell as it was.", "The energies of the metals with a U, and of O₂, F₂ and Cl₂, each have a shift that is fitted to measured formation enthalpies.", "In our tests on fluorides of Cr and Co, the method favoured the metal's higher valence by about 0.2 eV per metal atom, which bears on the energy above the hull.", "A label such as Li1 counts that element's sites, in the structure's order.", "The formation energy is relative to bcc Li, fcc Yb, V's fitted energy and F₂'s fitted energy.", "Our list of phases has no other structure of this formula, so none was compared.", "r²SCAN binds trivalent Yb too weakly, by about 0.6 eV for each Yb atom beyond its usual error, and divalent YbCl₂ by 0.4, in our tests against measurement. It also puts Yb's filled 4f levels too high, which narrows the gap of a compound of divalent Yb or closes it.", "Beside the open 4f shell of trivalent Ce, Eu or Yb, the gap in r²SCAN+U usually opens at the 4f levels, and was 4 to 8 times too narrow in our tests on five oxides.", "r²SCAN+U can choose the wrong magnetic order, or give one to a crystal that really has none."], "caution": "Some of these results are doubtful; see the notes after them.", "structure": {"cell": {"a": 4.992, "c": 10.191}, "sites": [["Li", "2a", 0, 0, 0], ["Li", "2c", 0, 0.5, 0.25], ["Yb", "2b", 0, 0, 0.5], ["V", "2d", 0, 0.5, 0.75], ["F", "8g", 0.1732, 0.2744, 0.9069], ["F", "8g", 0.198, 0.7812, 0.3329]], "relaxed_in": "r²SCAN+U (U = 1 eV on V)", "before_relaxation": {"source": "a calculated one from the Alexandria database", "space_group": "I-4", "cell": {"a": 5.083, "c": 10.074}, "sites": [["Li", "2a", 0, 0, 0], ["Li", "2c", 0, 0.5, 0.25], ["Yb", "2b", 0, 0, 0.5], ["V", "2d", 0, 0.5, 0.75], ["F", "8g", 0.1431, 0.3, 0.91], ["F", "8g", 0.1972, 0.7905, 0.3205]]}}, "values": {"formation_energy_eV_per_atom": -3.48, "energy_above_hull_meV_per_atom": 49, "band_gap_eV": 0.49, "gap_is_direct": false, "least_direct_gap_eV": 0.52, "density_g_per_cm3": 5.1, "volume_Å3_per_atom": 10.58, "magnetic_order": "ferrimagnetic", "kind_of_order_is_decided_in_this_method": true, "net_moment_μB_per_formula_unit": 1.0, "formation_energy_with_spin_orbit_eV_per_atom": -3.49, "band_gap_with_spin_orbit_eV": 0.56, "dimensions_of_bonding": 3, "is_polar": false, "nearest_neighbours_Å": {"Li–F": 1.88, "V–F": 2.04, "Yb–F": 2.2}, "neighbours": {"Li1": "4 F at 1.88 Å [LiF₄ tetrahedron, angles 105 to 119°]", "Li2": "8 F (4 at 1.91 and 4 at 2.66 Å)", "Yb": "8 F (4 at 2.20 and 4 at 2.25 Å) [YbF₈ triangular dodecahedron]", "V": "8 F (4 at 2.04 and 4 at 2.14 Å) [VF₈ triangular dodecahedron]", "F1": "2 Li at 1.88 and 2.66 Å, 1 V at 2.14 Å and 1 Yb at 2.20 Å", "F2": "1 Li at 1.91 Å, 1 V at 2.04 Å and 1 Yb at 2.25 Å"}, "shortest_distances_of_other_pairs_Å": {"Li–Yb": 3.53, "Li–V": 3.53, "Li–Li": 3.57, "Yb–V": 3.57}, "lowest_mixture_of_other_formulas": [{"formula": "LiVF4", "space_group": "P2_1/c", "share_of_atoms": 0.5, "formation_energy_eV_per_atom": -3.208, "structure_is_from": "the Materials Project"}, {"formula": "LiYbF4", "space_group": "I4_1/a", "share_of_atoms": 0.5, "formation_energy_eV_per_atom": -3.85, "structure_is_from": "the Materials Project"}], "energy_above_that_mixture_meV_per_atom": 49}, "notes_on_the_results": {"notes": ["DFT reaches this structure both by itself and after a learned potential has taken the relaxation's first steps. No distortion of lower symmetry was looked for, except any that an order of spins or orbitals brings, so the crystal may be unstable against one.", "A run with spin–orbit coupling can settle in several states, so it was started both afresh and from the saved density of a run without the coupling. The start from the density gives the values with the coupling, since it ended 279 meV per Yb atom below the fresh start, which had no gap, or one under 0.05 eV. These starts can't rule out a still lower state. Each run that read the density was on the DFT code, and its time includes a repeat of the run that saved it.", "Through its 4 F, Li1 shares corners with 4 Li (Li–F–Li 102°), 4 Yb and 4 V. Through its 8 F, Li2 shares edges with 4 Yb and 4 V, and corners with 4 Li. Through its 8 F, Yb shares edges with 4 Li and 4 V, and corners with 4 Li. Through its 8 F, V shares edges with 4 Li and 4 Yb, and corners with 4 Li.", "Occupations of the d shells' natural orbitals, out of 1 for each spin, with U = 1 eV on V: V, majority 0.99, 0.98, 0.17, 0.16 × 2 and minority 0.15, 0.13 × 2, 0.07, 0.05.", "The electrons with a U may settle in several states, and this is the lowest that a search found in this cell.", "The band gap is indirect, from Γ to the zone-boundary point k = (0, 0, 1). Both edges of the gap belong to the majority spin. The least direct gap within one spin lies at the zone-boundary point k = (0, 0, 1). Here k is in the reciprocal axes of the conventional cell."]}, "run_times": {"relaxation_and_ground_state": ["The learned potential PET-OMat, first guess at the structure, which DFT may not use (12 atoms): 6 s on 4 vCPUs (AMD EPYC).", "r²SCAN+U single point, 13 runs (12 atoms): from 49 s (5×5×5 k-mesh, light settings) to 10 min (288 k-points, spin-polarised) on 4 vCPUs (Intel Xeon), summing to 38 min.", "r²SCAN+U single point, 5 runs (24 atoms, spin-polarised): from 34 s (64 k-points, light settings) to 12 min (144 k-points) on 16 vCPUs (Intel Xeon), summing to 25 min.", "r²SCAN+U search for the lowest filling of the orbitals, 3 runs (12 atoms, 16 k-points, spin-polarised, light settings): 29 to 52 s each on 4 vCPUs (Intel Xeon), summing to 2.1 min.", "r²SCAN+U relaxation, 2 runs (12 atoms, 128 k-points, spin-polarised, 7 steps): 1.7 to 1.9 min each on 16 vCPUs (Intel Xeon).", "r²SCAN+U single point with band energies, 2 runs (12 atoms, 288 k-points, spin-polarised): 2.0 min (bands at 143 k-points) and 2.7 min (bands at 19 k-points) on 16 vCPUs (Intel Xeon).", "r²SCAN+U single point with band energies (12 atoms, 5×5×5 k-mesh, bands at 14 k-points, spin-polarised): 2.6 min on 4 vCPUs (Intel Xeon).", "r²SCAN+U+SOC single point with band energies (12 atoms, 5×5×5 k-mesh, bands at 14 k-points): 2.4 min on 16 vCPUs (Intel Xeon).", "r²SCAN+U+SOC single point with band energies (12 atoms, 5×5×5 k-mesh, bands at 14 k-points): 9.1 min on 4 vCPUs (Intel Xeon).", "Together these used 13 vCPU-hours."]}}